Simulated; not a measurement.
{"formula": "Li7Nb8O24", "space_group": "P1", "property": "magnetic ground state among collinear orders", "method": {"name": "r²SCAN", "program": "dft", "known_error": "On insulators without a U in our tests, it told rightly whether a magnet has a net moment or is an antiferromagnet in 124 of 135, missed measured ordered moments by 0.4 μB on average, and gave an order to 9 of 22 that really have none. Its competing phases and elements may have used any of our builds. Put on one zero, their energies agreed within 0.13 meV per atom in nine of ten, but about one magnetic run in fifty ended in another state."}, "notes": ["The moments are spins alone, and a site's is that within a sphere whose radius is about 0.4 of its atom's shortest bond.", "A label such as O2 counts that element's sites, in the structure's order.", "Where the moments lie on non-metals, the gap in r²SCAN can be far narrower than a hybrid functional's."], "caution": "Some of these results are doubtful; see the notes after them.", "values": {"magnetic_order": "ferromagnetic", "kind_of_order_is_decided_in_this_method": false, "net_moment_μB_per_formula_unit": 1.0, "magnetisation_T": 0.027, "site_moments_μB": {"O2": 0.17, "O4": 0.66, "O13": 0.04}, "list_of_orders": [{"order": "parallel spins", "energy_meV_per_magnetic_atom": 0}, {"order": "spins opposed in none of the O4–O4 pairs at 5.18 Å, none at 8.87 Å and all at 9.72 Å", "energy_meV_per_magnetic_atom": 0.1}, {"order": "spins opposed in none of the O4–O4 pairs at 5.18 Å, all at 8.87 Å and all at 9.72 Å", "energy_meV_per_magnetic_atom": 0.1}, {"order": "spins opposed in none of the O4–O4 pairs at 5.18 Å, all at 8.87 Å and none at 9.72 Å", "energy_meV_per_magnetic_atom": 0.1}, {"order": "spins opposed in all of the O4–O4 pairs at 5.18 Å, none at 8.87 Å and all at 9.72 Å", "energy_meV_per_magnetic_atom": 0.9}]}, "structure": {"cell": {"a": 5.182, "b": 8.871, "c": 9.72, "alpha": 72.71, "beta": 89.75, "gamma": 89.77}, "sites": [["Li", "1a", 0, 0, 0], ["Li", "1a", 0.0025, 0.2572, 0.2534], ["Li", "1a", 0.0182, 0.7565, 0.7623], ["Li", "1a", 0.494, 0.2551, 0.7418], ["Li", "1a", 0.4955, 0.509, 0.0083], ["Li", "1a", 0.492, 0.0109, 0.4985], ["Li", "1a", 0.4981, 0.758, 0.2464], ["Nb", "1a", 0.0118, 0.3603, 0.9247], ["Nb", "1a", 0.4991, 0.1205, 0.1725], ["Nb", "1a", 0.5008, 0.3725, 0.419], ["Nb", "1a", 0.5037, 0.8672, 0.9254], ["Nb", "1a", 0.5339, 0.6164, 0.683], ["Nb", "1a", 0.9968, 0.1168, 0.6722], ["Nb", "1a", 0.998, 0.6142, 0.1764], ["Nb", "1a", 0.9969, 0.8694, 0.4162], ["O", "1a", 0.1208, 0.4732, 0.076], ["O", "1a", 0.1263, 0.9638, 0.5792], ["O", "1a", 0.1758, 0.1699, 0.0747], ["O", "1a", 0.1801, 0.692, 0.5893], ["O", "1a", 0.1935, 0.7932, 0.0769], ["O", "1a", 0.2086, 0.2783, 0.5766], ["O", "1a", 0.306, 0.0428, 0.8288], ["O", "1a", 0.3178, 0.419, 0.8261], ["O", "1a", 0.3136, 0.5487, 0.3181], ["O", "1a", 0.3152, 0.9202, 0.3231], ["O", "1a", 0.3721, 0.2246, 0.326], ["O", "1a", 0.3806, 0.7201, 0.8332], ["O", "1a", 0.5893, 0.4773, 0.5776], ["O", "1a", 0.6241, 0.9756, 0.0783], ["O", "1a", 0.6828, 0.6706, 0.0783], ["O", "1a", 0.6877, 0.1706, 0.5733], ["O", "1a", 0.6863, 0.2977, 0.0717], ["O", "1a", 0.6862, 0.8002, 0.572], ["O", "1a", 0.8124, 0.548, 0.8251], ["O", "1a", 0.8041, 0.0505, 0.3234], ["O", "1a", 0.8144, 0.4172, 0.3208], ["O", "1a", 0.822, 0.9173, 0.8295], ["O", "1a", 0.8703, 0.729, 0.3239], ["O", "1a", 0.8744, 0.2254, 0.8241]], "relaxed_in": "r²SCAN", "starting_structure": "a calculated one from the Alexandria database"}, "ground_state": {"method": "r²SCAN", "program": "dft", "energy_above_hull_meV_per_atom": 42}, "notes_on_the_results": {"notes": ["By their coarse meshes of k-points, the list's energies can be several meV off.", "The lowest orders that were compared lie within 1 meV per magnetic atom of each other, so in this method the crystal would order only below about 10 K, if at all, unless other pairs of spins couple more strongly.", "The magnetic order is undecided, since the lowest states are too close to rank with confidence. One of them has opposed spins and no net moment, and the values are for another.", "This is the lowest state found from nine collinear starts. The list's distances and energies, per magnetic atom, are from rougher runs with fewer k-points, on the structure relaxed from parallel spins. With the full k-points, and relaxed only where that promised a gain, the best other state lies 0.1 meV per magnetic atom higher. The list leaves out further states, from +0.9 up. The atoms that count as magnetic here are 4% of the O."]}}